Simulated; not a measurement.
{"formula": "Cs4Re6S13", "space_group": "C2/c", "property": "electric field gradients and quadrupole couplings", "method": {"name": "r²SCAN+rVV10", "program": "dft", "known_error": "In our tests on 74 crystals, 83 quadrupole couplings of various elements lay typically 10% from the measured ones, and within 25% four times in five, though small ones can be far off."}, "notes": ["The gradients are for atoms at rest. Vzz is the tensor's principal value of largest size. A coupling is the size of eQVzz/h, for the isotope's tabulated quadrupole moment Q (Stone, IAEA, INDC(NDS)-0833, 2021). A site's number counts its element's sites in the structure's order. The gradients are calculated with harder PAW data than usual, which can change the gradients at elements other than Re by about a tenth.", "Spin–orbit coupling is left out, which can move the gradients at and beside Re. In our tests it moved some heavy elements' by next to nothing, and Bi's in Bi₂Se₃ by over half.", "The remaining notes are on the crystal's structure and ground state.", "The gap in r²SCAN+rVV10 is typically 20 to 30% too narrow, by our tests."], "caution": "Some of these results are doubtful; see the notes after them.", "structure": {"cell": {"a": 9.989, "b": 17.112, "c": 13.626, "beta": 100.75}, "sites": [["Cs", "8f", 0.2033, 0.0194, 0.2769], ["Cs", "8f", 0.2184, 0.3781, 0.419], ["Re", "8f", 0.1326, 0.2153, 0.079], ["Re", "8f", 0.1415, 0.2048, 0.89], ["Re", "8f", 0.1511, 0.3422, 0.9773], ["S", "4e", 0, 0.8609, 0.25], ["S", "8f", 0.0077, 0.464, 0.937], ["S", "8f", 0.0418, 0.1799, 0.3268], ["S", "8f", 0.0482, 0.2614, 0.5518], ["S", "8f", 0.1319, 0.0899, 0.9946], ["S", "8f", 0.1481, 0.3431, 0.1535], ["S", "8f", 0.1659, 0.3235, 0.8043]], "relaxed_in": "r²SCAN+rVV10", "starting_structure": "a measured one from the Crystallography Open Database"}, "values": {"sites": {"Cs1": {"Vzz_1e21_V_per_m2": 10.1, "asymmetry": 0.95, "isotope": "133Cs", "quadrupole_coupling_size_MHz": 0.837, "highest_NQR_line_MHz": 0.162}, "Cs2": {"Vzz_1e21_V_per_m2": -8.61, "asymmetry": 0.14, "isotope": "133Cs", "quadrupole_coupling_size_MHz": 0.714, "highest_NQR_line_MHz": 0.153}, "Re1": {"Vzz_1e21_V_per_m2": -14.6, "asymmetry": 0.35, "Vzz_axis": "towards a neighbouring S", "isotope": "187Re", "quadrupole_coupling_size_MHz": 686, "highest_NQR_line_MHz": 201}, "Re2": {"Vzz_1e21_V_per_m2": -13.1, "asymmetry": 0.18, "Vzz_axis": "towards a neighbouring S", "isotope": "187Re", "quadrupole_coupling_size_MHz": 616, "highest_NQR_line_MHz": 184}, "Re3": {"Vzz_1e21_V_per_m2": -3.47, "asymmetry": 0.82, "Vzz_axis": "at 76° to its shortest bond (to S)", "isotope": "187Re", "quadrupole_coupling_size_MHz": 163, "highest_NQR_line_MHz": 44.4}, "S1": {"Vzz_1e21_V_per_m2": 10.3, "asymmetry": 0.8, "isotope": "33S", "quadrupole_coupling_size_MHz": 17.4, "highest_NQR_line_MHz": 9.56}, "S2": {"Vzz_1e21_V_per_m2": 25.1, "asymmetry": 0.58, "isotope": "33S", "quadrupole_coupling_size_MHz": 42.1, "highest_NQR_line_MHz": 22.2}, "S3": {"Vzz_1e21_V_per_m2": 24.0, "asymmetry": 0.6, "isotope": "33S", "quadrupole_coupling_size_MHz": 40.2, "highest_NQR_line_MHz": 21.3}, "S4": {"Vzz_1e21_V_per_m2": 1.56, "asymmetry": 0.42, "isotope": "33S", "quadrupole_coupling_size_MHz": 2.61, "highest_NQR_line_MHz": 1.34}, "S5": {"Vzz_1e21_V_per_m2": 1.52, "asymmetry": 0.13, "isotope": "33S", "quadrupole_coupling_size_MHz": 2.56, "highest_NQR_line_MHz": 1.28}, "S6": {"Vzz_1e21_V_per_m2": -1.52, "asymmetry": 1.0, "isotope": "33S", "quadrupole_coupling_size_MHz": 2.54, "highest_NQR_line_MHz": 1.47}, "S7": {"Vzz_1e21_V_per_m2": -1.14, "asymmetry": 0.42, "isotope": "33S", "quadrupole_coupling_size_MHz": 1.91, "highest_NQR_line_MHz": 0.98}}}, "ground_state": {"method": "r²SCAN+rVV10", "program": "dft", "energy_above_hull_meV_per_atom": 0, "magnetic_order": "none"}, "notes_on_the_results": {"notes": ["By Löwdin's projections, Re1's d orbitals hold 5.82 electrons, and dxy + dx²−y² − (dxz + dyz)/2 − dz² is −0.04, with z along the axis of Vzz; Re2's d orbitals hold 5.79 electrons, and dxy + dx²−y² − (dxz + dyz)/2 − dz² is −0.03, with z along the axis of Vzz; Re3's d orbitals hold 5.83 electrons, and dxy + dx²−y² − (dxz + dyz)/2 − dz² is −0.03, with z along the axis of Vzz. These counts move charge from anions to cations, so they compare only between sites with like neighbours, and to about 0.03 electron. A positive imbalance makes Vzz more positive, but uneven p orbitals, which aren't counted, often outweigh it.", "Where the asymmetry is near 1, Vzz's sign and axis say little."]}, "run_times": {"this_property": ["r²SCAN+rVV10 single point with electric field gradients (46 atoms, 45 k-points, 800 eV cutoff): 4.8 min on 16 vCPUs (AMD EPYC).", "r²SCAN+rVV10 single point (46 atoms, 45 k-points): 60 s on 16 vCPUs (AMD EPYC).", "Together these used 94 vCPU-minutes."]}}